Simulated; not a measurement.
{"formula": "Rb2MnU3O11", "space_group": "R-3c", "property": "phonon spectrum", "method": {"name": "harmonic phonons by finite displacements in r²SCAN+U", "program": "The DFT code for the forces and phonopy 4.13 for the interpolation, with our own scripts for the force constants and sums", "known_error": "In our tests of r²SCAN on magnetic insulators, mostly with a U, the highest optical frequency at Γ, without any longitudinal shift, was typically 1% from the measured one and at worst 35% (17 crystals), and the entropy, which lacks the spins' part, up to 22% too low (4)."}, "notes": ["The force constants are from frozen waves at 4 distinct wavevectors, on a superlattice that is at least 13 Å across.", "The LO–TO splitting is from Born charges and ε∞ found by perturbation theory with PBEsol+U, on the crystal as relaxed in PBEsol+U, with a U of 3.9 eV on Mn, so the longitudinal modes and the highest frequency are less sure than the rest.", "The sums over the modes are given whether or not the crystal survives to each temperature, and leave out anharmonicity, thermal expansion and the spins' part.", "An instability between the calculated wavevectors could be missed, as could a weak one to a uniform strain.", "The Debye temperature is that of a Debye spectrum with the same mean frequency, and can lie far from the usual one, which rests on the sound waves.", "The dispersion's lines are in the reciprocal axes of the conventional cell, and run from Γ up to the wave that doubles the primitive cell. A point with * is interpolated, which is least sure for the lowest branches, and can make a real mode imaginary. At ζ = 0 the longitudinal modes have their shift for that direction. Only the lowest and the highest modes are listed, and … stands for the rest.", "Wavevectors q are in the reciprocal axes of the conventional cell.", "The vibrations are calculated without spin–orbit coupling, which can shift them with such heavy atoms.", "The remaining notes are on the crystal's structure and ground state.", "In our tests on oxides of divalent Mn or Ni, the gap in r²SCAN with a U was mostly too narrow, by up to 1.8 eV.", "With spin–orbit coupling a gap in r²SCAN+U is usually too narrow, so it needn't be nearer the real one than the gap without.", "r²SCAN+U can choose the wrong magnetic order, or give one to a crystal that really has none."], "caution": "The crystal's structure or ground state is in some doubt; see the notes after the results.", "structure": {"cell": {"a": 6.861, "c": 37.662}, "sites": [["Rb", "12c", 0, 0, 0.1729], ["Mn", "6b", 0, 0, 0], ["U", "18e", 0.3672, 0, 0.25], ["O", "12c", 0, 0, 0.0953], ["O", "18e", 0.7486, 0, 0.25], ["O", "36f", 0.0225, 0.2734, 0.5336]], "relaxed_in": "r²SCAN+U (U = 1.7 eV on Mn and 1 eV on uranium)", "starting_structure": "a measured one from the Crystallography Open Database"}, "values": {"has_imaginary_modes": false, "highest_frequency_cm-1": 813, "optical_frequencies_at_gamma_cm-1": [50, 50, 79, 79, 79, 85, 86, 86, 92, 92, 96, 100, 100, 101, 102, 113, 113, 121, 121, 124, 124, 125, 128, 134, 134, 147, 147, 154, 162, 162, 167, 181, 182, 182, 186, 186, 192, 198, 203, 213, 213, 215, 215, 220, 227, 251, 251, 258, 258, 267, 267, 274, 274, 275, 275, 293, 295, 295, 297, 297, 302, 308, 308, 308, 311, 311, 312, 314, 323, 349, 364, 364, 370, 370, 373, 373, 377, 408, 409, 470, 470, 470, 470, 479, 479, 523, 523, 643, 643, 654, 684, 684, 713, 715, 715, 721, 721, 726, 813], "frequencies_at_zone_boundary_cm-1": {"q = (0, 0, 3/2)": [31, 31, 31, 31, 54, 54, 86, 86, 86, 86, 90, 90, 94, 94, 94, 94, 103, 103, 117, 117, 117, 117, 128, 128, 129, 129, 129, 129, 156, 156, 156, 156, 168, 168, 184, 184, 184, 184, 190, 190, 212, 212, 214, 214, 214, 214, 227, 227, 254, 254, 254, 254, 271, 271, 271, 271, 273, 273, 296, 296, 296, 296, 297, 297, 309, 309, 309, 309, 309, 309, 320, 320, 353, 353, 371, 371, 371, 371, 373, 373, 408, 408, 470, 470, 470, 470, 499, 499, 499, 499, 665, 665, 665, 665, 719, 719, 719, 719, 719, 719, 808, 808], "q = (0, 1/2, 1)": [58, 61, 61, 62, 66, 73, 74, 74, 80, 86, 88, 89, 95, 95, 96, 100, 100, 102, 103, 104, 107, 112, 116, 116, 130, 133, 137, 141, 148, 150, 153, 157, 161, 169, 174, 178, 181, 182, 198, 202, 206, 215, 221, 223, 224, 226, 237, 238, 243, 246, 256, 259, 261, 264, 270, 270, 271, 273, 282, 285, 294, 297, 298, 303, 307, 307, 314, 321, 323, 326, 332, 332, 352, 358, 365, 365, 369, 376, 407, 418, 444, 446, 482, 486, 486, 491, 496, 507, 522, 531, 647, 672, 680, 680, 693, 697, 708, 708, 715, 727, 739, 759], "q = (1/2, 0, 1/2)": [61, 61, 65, 65, 69, 69, 70, 70, 85, 85, 89, 89, 93, 93, 98, 98, 103, 103, 104, 104, 111, 111, 113, 113, 129, 129, 139, 139, 151, 151, 157, 157, 164, 164, 175, 175, 181, 181, 200, 200, 211, 211, 222, 222, 225, 225, 236, 236, 246, 246, 259, 259, 262, 262, 269, 269, 273, 273, 284, 284, 297, 297, 300, 300, 305, 305, 316, 316, 325, 325, 332, 332, 354, 354, 365, 365, 373, 373, 409, 409, 445, 445, 483, 483, 486, 486, 499, 499, 549, 549, 653, 653, 666, 666, 690, 690, 713, 713, 725, 725, 752, 752]}, "dispersion_cm-1": {"(ζ, 0, 0)": {"ζ = 0": [0, 0, 0, 50, 50, 79, 79, 79, 85, 87, 87, 92, 93, 96, 100, 100, 101, 102, 113, 113, 121, 121, "…", 715, 715, 721, 725, 726, 813], "ζ = 3/4*": [41, 42, 55, 55, 69, 78, 80, 81, 85, 86, 87, 91, 92, 96, 98, "…", 719, 727, 728, 747, 779], "ζ = 3/2": [58, 61, 61, 62, 66, 73, 74, 74, 80, 86, 88, 89, 95, 95, 96, "…", 708, 715, 727, 739, 759]}, "(ζ, ζ, 0)": {"ζ = 0": [0, 0, 0, 50, 50, 79, 79, 79, 85, 87, 87, 92, 93, 96, 100, 100, 101, 102, 113, 113, 121, 121, "…", 715, 715, 721, 725, 726, 813], "ζ = 1/3*": [54, 56, 60, 62, 68, 69, 74, 78, 79, 82, 85, 86, 88, 93, 94, "…", 716, 717, 718, 748, 749], "ζ = 1/2": [58, 61, 61, 62, 66, 73, 74, 74, 80, 86, 88, 89, 95, 95, 96, "…", 708, 715, 727, 739, 759]}, "(0, 0, ζ)": {"ζ = 0": [0, 0, 0, 50, 50, 79, 79, 79, 85, 87, 87, 92, 92, 96, 100, 100, 101, 104, 113, 113, 121, 121, 124, 124, 125, "…", 715, 715, 721, 721, 726, 793, 813], "ζ = 3/4*": [16, 16, 29, 44, 44, 72, 82, 82, 86, 87, 87, 92, 92, 95, 98, 98, 100, 104, 114, 114, 120, 120, 126, 126, "…", 716, 716, 721, 721, 723, 799, 812], "ζ = 3/2": [31, 31, 31, 31, 54, 54, 86, 86, 86, 86, 90, 90, 94, 94, 94, 94, 103, 103, 117, 117, 117, 117, 128, 128, 129, 129, 129, 129, 156, 156, 156, 156, 168, 168, 184, 184, 184, 184, 190, 190, 212, 212, 214, 214, 214, 214, "…", 499, 499, 499, 499, 665, 665, 665, 665, 719, 719, 719, 719, 719, 719, 808, 808]}}, "density_of_states": {"bin_width_cm-1": 50, "percent_of_modes": [1, 15, 12, 11, 9, 13, 9, 6, 4, 5, 3, 0, 1, 5, 5, 1, 0]}, "mean_frequency_cm-1": 291, "mean_frequency_by_element_cm-1": {"Rb": 99, "Mn": 166, "U": 155, "O": 375}, "debye_temperature_of_the_mean_frequency_K": 559, "widest_gap_cm-1": 74, "branch_groups": [{"branches": 72, "range_cm-1": [0, 340], "kinetic_energy_percent": {"O": 52, "U": 23, "Rb": 17}}, {"branches": 10, "range_cm-1": [349, 455], "kinetic_energy_percent": {"O": 96}}, {"branches": 8, "range_cm-1": [470, 569], "kinetic_energy_percent": {"O": 98}}, {"branches": 12, "range_cm-1": [643, 813], "kinetic_energy_percent": {"O": 93}}], "zero_point_energy_meV_per_atom": 54.2, "vibrational_free_energy_meV_per_atom": {"50 K": 54, "100 K": 51, "200 K": 38, "298 K": 17, "600 K": -88, "1000 K": -283}, "vibrational_entropy_J_per_K_mol_atoms": {"50 K": 2.3, "100 K": 7.5, "200 K": 17.2, "298 K": 24.9, "600 K": 40.5, "1000 K": 52.8}, "isochoric_heat_capacity_J_per_K_mol_atoms": {"50 K": 4.7, "100 K": 10.6, "200 K": 17.4, "298 K": 20.6, "600 K": 23.6, "1000 K": 24.4}, "isochoric_specific_heat_at_298_K_J_per_g_K": 0.313, "mean_on_site_force_constant_N_per_m": {"Rb": 55, "Mn": 102, "U": 602, "O": 163}, "rms_displacement_along_one_axis_at_298_K_Å": {"Rb": 0.106, "Mn": 0.087, "U": 0.064, "O": 0.095}, "rms_displacement_along_one_axis_at_0_K_Å": {"Rb": 0.046, "Mn": 0.046, "U": 0.026, "O": 0.061}, "rms_displacement_by_axis_at_298_K_Å": {"Rb": {"c": 0.103, "perpendicular to c": 0.107}, "Mn": {"c": 0.081, "perpendicular to c": 0.09}, "U": {"c": 0.066, "perpendicular to c": 0.063}, "O": {"c": 0.097, "perpendicular to c": 0.094}}}, "ground_state": {"method": "r²SCAN+U", "program": "dft", "energy_above_hull_meV_per_atom": 0, "magnetic_order": "ferromagnetic"}, "notes_on_the_results": {"notes": ["The optical frequencies at Γ are without the shift of the longitudinal modes, which takes none above the highest.", "The zone's boundary is listed only where a wave doubles the cell. The softest mode there has 69% of its kinetic energy on U, 15% on O and 13% on Rb, and moves the atoms mostly perpendicular to c.", "The forces are those of its calculated ferromagnetic order at 0 K.", "The remaining notes are on the crystal's structure and ground state.", "The ground state's band edges weren't searched for again with spin–orbit coupling, so its gap with that may be too wide."]}, "run_times": {"this_property": ["r²SCAN+U single point, 56 runs (spin-polarised): from 85 s (34 atoms, 128 k-points) to 59 min (68 atoms, 64 k-points) on 16 vCPUs (AMD EPYC), summing to 32 h.", "r²SCAN+U single point, 28 runs (68 atoms, 64 k-points, spin-polarised): 13 to 19 min each on 32 vCPUs (AMD EPYC), summing to 7.0 h.", "PBEsol+U single point (34 atoms, 25 k-points, spin-polarised): 49 s on 4 vCPUs (AMD EPYC).", "PBEsol+U single point (34 atoms, 100 k-points, spin-polarised): 43 s on 16 vCPUs (AMD EPYC).", "PBEsol+U relaxation (34 atoms, 25 k-points, spin-polarised, 7 steps): 65 s on 16 vCPUs (AMD EPYC).", "PBEsol+U single point with band energies, 2 runs (34 atoms, 100 k-points, spin-polarised): 54 s (bands at 27 k-points) and 55 s (bands at 16 k-points) on 16 vCPUs (AMD EPYC).", "PBEsol+U DFPT permittivity and Born charges with their ground state (34 atoms, 32 k-points, 256-point k-mesh for the field's response in a reduced basis, spin-polarised): 12 min on 32 vCPUs (AMD EPYC).", "phonopy, phonon spectrum and thermal properties from given force constants (34 atoms): 7 s on 4 vCPUs (AMD EPYC).", "phonopy, phonon density of states from given force constants (34 atoms): 4 s on 4 vCPUs (AMD EPYC).", "phonopy, phonon dispersion from given force constants (34 atoms): 2 s on 4 vCPUs (AMD EPYC).", "Together these used 743 vCPU-hours."]}}